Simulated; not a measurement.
{"formula": "BaMn2P2", "space_group": "I4/mmm", "property": "sound speeds, the Debye temperature, and rough estimates of the thermal conductivity", "method": {"name": "Christoffel's equation for sound, starting from the crystal as relaxed in BLYP", "program": "dft", "run_in": "BLYP", "by_quantity": ["Debye temperature, longitudinal speed of sound, transverse speed of sound: BLYP, from the elastic constants"], "in_general": "The elastic constants, from strained cells in the ground state's own method, give the speeds and the Debye temperature. Cahill's model gives the conductivity of a glass, and Slack's formula a rough one for the crystal, with no scattering calculated and the anharmonicity guessed from Poisson's ratio. In our test on 51 measured crystals, with r²SCAN's elastic constants, Slack's was typically off by a factor of 2.6, either way. The ground state's own program gives the stresses. Our own scripts fit the elastic constants to them, and apply the published formulas."}, "structure": {"cell": {"a": 4.037, "c": 13.212}, "sites": [["Ba", "2a", 0, 0, 0], ["Mn", "4d", 0, 0.5, 0.25], ["P", "4e", 0, 0, 0.3497]], "relaxed_in": "BLYP", "starting_structure": "a measured one from the Crystallography Open Database"}, "values": {"longitudinal_sound_speed_of_a_polycrystal_in_km/s": 4.31, "shear_sound_speed_of_a_polycrystal_in_km/s": 2.51, "Debye_mean_of_the_sound_speeds_in_km/s": 2.75, "highest_sound_speed_in_any_direction_in_km/s": 4.85, "lowest_sound_speed_in_any_direction_in_km/s": 2.11, "acoustic_impedance_of_a_polycrystal_in_MRayl": 20.5, "Debye_temperature_from_the_elastic_constants_in_K": 294, "least_lattice_thermal_conductivity_at_300_K_by_Cahill's_model_in_W/(m_K)": 0.63, "lattice_thermal_conductivity_at_300_K_by_Slack's_formula_in_W/(m_K)": null}, "notes_on_the_results": {"notes": ["Sound, from the elastic constants by the DFT code's BLYP: in a polycrystal 4.31 km/s lengthwise and 2.51 in shear, from a bulk modulus of 48.5 GPa, a shear modulus of 30.0 GPa and a density of 4.77 g/cm³. Its acoustic impedance is 20.5 MRayl.", "The three waves' speeds in km/s are 4.85, 2.72 and 2.11 along a; 4.13, 2.11 and 2.11 along c. Over all directions they range from 2.11 to 4.85.", "Debye temperature: 294 K, from a mean speed of 2.75 km/s, which is over the single crystal's directions and weights the slowest waves most.", "Cahill's model gives 0.63 W/(m K) at 300 K for the conductivity that its lattice would have as a glass, which is roughly the least that it could have.", "In BLYP it is a metal, whose electrons carry and scatter heat, so Slack's estimate is left out."]}, "run_times": {"this_calculation": ["BLYP relaxation in a fixed cell for the elastic constants, 5 runs (5 atoms, 17×17×17 k-mesh, spin-polarised): from 32 s (3 steps) to 3.2 min (4 steps) on 16 vCPUs (AMD EPYC), summing to 9.2 min."]}}